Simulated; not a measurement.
{"material": "amorphous SiO₂/largely crystalline HfO₂ with an oxide layer of 50% Eu and 50% La", "family": "dipole layers between amorphous silica and largely crystalline hafnia", "design": {"dopant": "La", "codopant": "Eu", "share": 50}, "added_cations_1e14_per_cm2": {"Eu": 3.63, "La": 3.63}, "method": "Learned potentials made this structure. NEP89 quenched the two films, and PET-MAD relaxed them, and then, with every mass set to 25 u, melted the middle of the stack at 5000 K, held it at 3200 K for 4.5 ps, cooled it to 1400 K in 9 ps and then to 100 K, and relaxed it. r²SCAN in VASP at 420 eV (PAW, Γ point, dipole correction) then relaxed it for up to 12 steps, towards 0.12 eV/Å. Atoms tagged 0 stayed where the potentials put them, and those tagged 2 moved as one body. A threshold shift is the vacuum step of a blank, which is the same stack with a layer of HfO₂, less this stack's. The learned potential is poor for open 4f shells, so it melted Y in place of Eu, and only the DFT relaxation tells the two apart. There Eu is trivalent, with its 4f electrons held in the core, so their levels are left out of the gap. Our DFT code has no PAW file of Eu, Gd or Yb with 4f in the core, so VASP calculated these cells. The undoped ones are our DFT code's.", "check_against_measurements": "This method missed its check: for six elements, differences between mean shifts were 0.32 V off, where 0.25 was allowed and predicting no change gives 0.44. That supports a large change's direction, and not its size. The other quantities are unchecked. No measured shift was compared for Eu.", "limits": "There is no silicon channel, gate metal or fixed charge, and the layer was put at the interface by hand. The potentials have no explicit long-range electrostatics. PET-MAD's energies favour large dipoles more than r²SCAN's do, so it probably exaggerates differences between layers. The slab's free faces can set its gap. The melt's height is fixed by an assumed volume for each oxide, which the added thickness mostly repeats.", "note": "This is one small glass. Its step scatters from glass to glass by 0.6 to 1.2 V, depending on the layer, so only the mean of many is a prediction. A state's shares are of its weight inside VASP's PAW spheres, and another division would give other shares.", "zero_of_the_shifts": "The blank only adds HfO₂ to HfO₂, which should shift nothing, yet its vacuum step lies 0.26 ± 0.05 V from that of the stack with no layer, for an unknown cause. So the zero of these shifts is unsure by about that much, and those from the blank were mostly more negative than the measured ones.", "threshold_shift_of_all_cells_V": {"mean": -0.536, "standard_error": 0.068, "cells": 127, "mean_from_the_stack_with_no_layer": -0.275}, "r2SCAN": {"vacuum_step_hafnia_less_silica_eV": -2.53, "slab_gap_eV": 3.342, "highest_filled_state_shares": {"Si": 0.0, "O": 0.92, "Hf": 0.0, "Eu": 0.08, "La": 0.0}, "lowest_empty_state_shares": {"Si": 0.0, "O": 0.14, "Hf": 0.86, "Eu": 0.0, "La": 0.01}, "threshold_shift_V": 1.126, "largest_force_left_eV_per_angstrom": 0.418, "dopants": {"Eu": {"effective_coordination_number": 4.96, "oxygen_bond_angstrom": 2.279, "share_of_its_oxygens_on_Si": 0.72, "share_of_its_oxygens_on_Hf": 0.28}, "La": {"effective_coordination_number": 4.99, "oxygen_bond_angstrom": 2.393, "share_of_its_oxygens_on_Si": 0.55, "share_of_its_oxygens_on_Hf": 0.5}}, "Si_O_Si_bridges": 36, "oxygens_on_one_Si": 24, "O_O_bonds": 0}, "structure_from_the_learned_potentials": {"cell_angstrom": [10.5, 10.5, 29.0], "elements": "Si O Si O O Si Si O Si O O O O Si O Si O O O O Si O Si O O Si Si Si O O O O Si O O Si O O O Si O O O Si O Si O O O O O O O Si Si O O O O O O O Si Si Si O Si O O Si O O O Hf O O O Hf Hf O Hf O O O O O O O O O O Hf O O O Hf O O O Hf O O O O O Hf O O O Hf O Hf O Hf Hf O Hf O O O O O Hf Hf O Hf Hf O O O Hf O Hf Hf O O Hf O O O Hf O Hf Hf O O Eu La La O Eu Eu O La O O O O O O O La Eu O", "tags": "00001100011011111111101000011110101011010100110101001100111000000000110012211121221212212221111111212211222122122122121112221111221221122122211111111111111111111111", "positions_angstrom": [[4.75, 7.036, 8.418], [2.42, 5.132, 5.672], [0.911, 1.338, 5.937], [9.968, 1.146, 5.168], [9.96, 7.803, 9.262], [7.115, 5.427, 9.003], [4.015, 5.354, 6.05], [6.361, 6.863, 8.628], [9.177, 10.267, 5.601], [1.842, 8.939, 9.256], [5.5, 1.88, 11.836], [8.077, 5.046, 7.77], [2.795, 2.48, 13.086], [6.288, 0.638, 11.233], [5.98, 4.444, 9.485], [0.924, 7.406, 19.261], [2.198, 0.853, 15.271], [10.157, 6.61, 11.508], [4.39, 0.932, 8.977], [1.589, 6.286, 8.83], [1.481, 4.714, 9.164], [4.184, 5.686, 7.658], [2.234, 4.912, 15.605], [8.884, 2.545, 7.882], [4.571, 6.675, 5.261], [6.017, 2.934, 6.024], [1.333, 4.062, 6.265], [0.134, 0.256, 10.951], [0.576, 5.013, 15.744], [8.059, 8.236, 11.107], [5.334, 9.803, 11.252], [9.097, 10.41, 7.241], [8.691, 0.845, 13.167], [2.568, 8.235, 5.281], [2.622, 3.274, 15.631], [8.727, 3.839, 6.909], [0.391, 8.793, 15.558], [6.854, 1.003, 9.7], [7.56, 3.459, 5.82], [9.596, 8.001, 10.828], [10.188, 4.301, 6.272], [9.947, 1.227, 12.127], [1.618, 2.688, 5.431], [0.97, 7.788, 8.633], [2.347, 4.108, 10.387], [9.358, 8.844, 15.027], [4.386, 8.223, 7.357], [9.276, 10.116, 14.043], [6.209, 0.022, 7.276], [1.633, 0.849, 10.909], [0.701, 8.116, 7.099], [10.209, 9.089, 5.08], [2.907, 5.527, 14.315], [2.01, 2.283, 14.478], [6.171, 10.5, 5.646], [0.667, 1.459, 7.536], [8.082, 5.573, 10.338], [9.6, 4.2, 12.212], [4.274, 7.525, 9.883], [5.818, 1.536, 5.185], [7.659, 10.104, 5.071], [1.819, 3.884, 7.787], [4.148, 8.184, 5.735], [5.887, 1.155, 8.386], [1.2, 8.951, 5.795], [4.926, 4.071, 5.632], [9.696, 1.158, 8.127], [5.078, 9.391, 5.145], [9.787, 0.677, 9.643], [9.54, 5.218, 10.952], [1.77, 10.483, 5.806], [5.759, 2.565, 7.595], [2.104, 7.805, 20.304], [4.396, 2.566, 23.505], [0.396, 9.569, 21.917], [9.657, 4.22, 19.597], [3.694, 2.5, 18.437], [3.022, 9.623, 19.495], [7.062, 7.816, 22.402], [1.539, 0.611, 20.151], [4.399, 6.064, 23.504], [3.253, 0.816, 23.927], [8.657, 5.998, 17.904], [5.695, 7.814, 23.874], [5.811, 7.406, 14.853], [0.398, 6.068, 21.916], [5.647, 9.568, 21.918], [1.038, 3.21, 18.014], [0.444, 4.316, 23.871], [8.172, 2.566, 22.113], [8.175, 6.066, 22.111], [5.513, 6.317, 19.676], [7.451, 5.256, 15.404], [6.778, 0.957, 20.33], [8.255, 9.124, 16.238], [2.777, 4.285, 18.636], [8.247, 9.624, 18.995], [4.404, 0.455, 19.926], [8.503, 4.316, 23.924], [1.31, 10.119, 16.648], [5.644, 2.567, 21.918], [3.255, 7.817, 23.926], [1.79, 4.033, 20.352], [7.087, 7.588, 20.239], [0.393, 2.565, 21.914], [9.648, 2.565, 23.501], [3.252, 4.316, 23.929], [7.549, 0.29, 12.197], [5.694, 4.315, 23.874], [9.651, 9.565, 23.505], [6.086, 6.144, 17.707], [9.648, 6.065, 23.502], [0.446, 0.817, 23.874], [8.713, 5.967, 19.939], [1.811, 4.316, 22.401], [2.925, 9.567, 22.114], [5.263, 2.314, 19.841], [5.647, 6.065, 21.917], [9.399, 1.264, 19.965], [8.754, 3.404, 16.788], [5.452, 5.42, 12.455], [8.505, 0.818, 23.929], [4.398, 9.566, 23.503], [7.061, 0.816, 22.403], [8.802, 7.4, 14.569], [0.38, 2.546, 19.84], [7.315, 7.23, 15.98], [0.502, 2.731, 14.122], [2.922, 2.567, 22.116], [2.926, 6.065, 22.114], [6.869, 4.295, 17.164], [5.695, 0.818, 23.876], [1.811, 0.815, 22.399], [10.06, 9.941, 19.705], [1.061, 8.819, 18.411], [8.173, 9.566, 22.121], [1.813, 7.816, 22.4], [3.102, 10.116, 17.563], [8.504, 7.813, 23.928], [0.446, 7.817, 23.873], [7.061, 4.316, 22.4], [6.417, 2.601, 18.228], [6.258, 9.646, 19.562], [10.177, 4.652, 17.533], [10.453, 4.454, 9.798], [8.238, 2.036, 14.142], [1.05, 2.905, 11.834], [6.054, 7.526, 11.522], [4.477, 1.519, 16.594], [9.955, 7.677, 19.93], [3.413, 9.985, 10.1], [5.068, 5.38, 14.508], [5.502, 3.577, 15.938], [8.117, 0.86, 17.372], [10.417, 0.446, 17.731], [4.629, 8.231, 19.457], [1.038, 6.001, 18.535], [4.473, 4.583, 19.696], [6.01, 10.405, 17.717], [3.014, 5.371, 16.958], [10.487, 9.237, 11.423], [4.623, 3.737, 11.071], [9.171, 3.958, 14.385], [7.04, 4.838, 20.135]]}, "structure_after_r2SCAN": {"cell_angstrom": [10.5, 10.5, 29.0], "elements": "Si O Si O O Si Si O Si O O O O Si O Si O O O O Si O Si O O Si Si Si O O O O Si O O Si O O O Si O O O Si O Si O O O O O O O Si Si O O O O O O O Si Si Si O Si O O Si O O O Hf O O O Hf Hf O Hf O O O O O O O O O O Hf O O O Hf O O O Hf O O O O O Hf O O O Hf O Hf O Hf Hf O Hf O O O O O Hf Hf O Hf Hf O O O Hf O Hf Hf O O Hf O O O Hf O Hf Hf O O Eu La La O Eu Eu O La O O O O O O O La Eu O", "tags": "00001100011011111111101000011110101011010100110101001100111000000000110012211121221212212221111111212211222122122122121112221111221221122122211111111111111111111111", "positions_angstrom": [[4.75, 7.036, 8.418], [2.42, 5.132, 5.672], [0.911, 1.338, 5.937], [9.968, 1.146, 5.168], [9.987, 7.829, 9.316], [7.134, 5.438, 9.008], [4.015, 5.354, 6.05], [6.361, 6.863, 8.628], [9.177, 10.267, 5.601], [1.865, 8.937, 9.239], [5.382, 1.888, 11.781], [8.077, 5.046, 7.77], [2.918, 2.803, 13.059], [6.302, 0.708, 11.227], [6.028, 4.493, 9.622], [1.122, 7.796, 19.255], [2.377, 1.244, 15.318], [10.233, 6.658, 11.554], [4.4, 0.883, 8.961], [1.612, 6.304, 8.801], [1.559, 4.745, 9.145], [4.184, 5.686, 7.658], [2.35, 5.319, 15.581], [8.884, 2.545, 7.882], [4.571, 6.675, 5.261], [6.017, 2.934, 6.024], [1.333, 4.062, 6.265], [0.168, 0.338, 10.972], [0.698, 5.34, 15.76], [8.199, 8.394, 11.251], [5.453, 9.808, 11.255], [9.097, 10.41, 7.241], [8.759, 0.939, 13.213], [2.568, 8.235, 5.281], [2.795, 3.697, 15.553], [8.727, 3.839, 6.909], [0.699, 9.175, 15.482], [6.868, 1.06, 9.701], [7.56, 3.459, 5.82], [9.703, 8.077, 10.894], [10.188, 4.301, 6.272], [9.99, 1.311, 12.156], [1.618, 2.688, 5.431], [0.97, 7.788, 8.633], [2.495, 4.186, 10.335], [9.642, 9.0, 15.046], [4.386, 8.223, 7.357], [9.321, 10.106, 13.926], [6.209, 0.022, 7.276], [1.654, 0.965, 10.927], [0.701, 8.116, 7.099], [10.209, 9.089, 5.08], [2.976, 6.043, 14.329], [2.169, 2.644, 14.473], [6.171, 10.5, 5.646], [0.667, 1.459, 7.536], [8.154, 5.715, 10.286], [9.53, 4.262, 12.185], [4.277, 7.485, 9.891], [5.818, 1.536, 5.185], [7.659, 10.104, 5.071], [1.819, 3.884, 7.787], [4.148, 8.184, 5.735], [5.887, 1.155, 8.386], [1.2, 8.951, 5.795], [4.926, 4.071, 5.632], [9.696, 1.158, 8.127], [5.078, 9.391, 5.145], [9.805, 0.709, 9.662], [9.575, 5.302, 10.944], [1.77, 10.483, 5.806], [5.759, 2.565, 7.595], [2.311, 8.189, 20.294], [4.64, 2.953, 23.484], [0.64, 9.957, 21.896], [9.878, 4.604, 19.624], [3.904, 2.891, 18.46], [3.241, 10.011, 19.5], [7.306, 8.203, 22.381], [1.806, 0.996, 20.152], [4.643, 6.452, 23.483], [3.497, 1.204, 23.906], [8.863, 6.374, 17.911], [5.939, 8.201, 23.853], [6.084, 7.808, 15.125], [0.642, 6.455, 21.895], [5.891, 9.956, 21.897], [1.247, 3.602, 18.021], [0.687, 4.703, 23.85], [8.416, 2.953, 22.092], [8.419, 6.453, 22.09], [5.713, 6.714, 19.706], [7.601, 5.539, 15.521], [6.989, 1.323, 20.339], [8.602, 9.364, 16.297], [2.997, 4.657, 18.624], [8.46, 10.046, 18.971], [4.648, 0.821, 19.882], [8.747, 4.703, 23.903], [1.524, 10.479, 16.661], [5.888, 2.954, 21.897], [3.498, 8.204, 23.905], [2.022, 4.405, 20.344], [7.318, 7.968, 20.229], [0.637, 2.952, 21.893], [9.892, 2.952, 23.48], [3.496, 4.704, 23.908], [7.536, 0.559, 12.269], [5.938, 4.702, 23.853], [9.895, 9.952, 23.484], [6.303, 6.479, 17.78], [9.891, 6.452, 23.481], [0.69, 1.204, 23.852], [8.937, 6.35, 19.944], [2.055, 4.703, 22.38], [3.168, 9.954, 22.093], [5.479, 2.675, 19.84], [5.891, 6.453, 21.896], [9.67, 1.624, 20.072], [8.945, 3.735, 16.87], [5.62, 5.646, 12.65], [8.749, 1.205, 23.908], [4.642, 9.953, 23.482], [7.305, 1.203, 22.382], [9.146, 7.498, 14.77], [0.596, 2.938, 19.84], [7.625, 7.503, 16.161], [0.634, 3.005, 14.136], [3.166, 2.954, 22.095], [3.169, 6.452, 22.093], [7.059, 4.615, 17.276], [5.938, 1.205, 23.855], [2.055, 1.202, 22.378], [10.257, 10.336, 19.676], [1.269, 9.19, 18.391], [8.417, 9.954, 22.1], [2.057, 8.203, 22.379], [3.296, 10.513, 17.583], [8.748, 8.2, 23.907], [0.689, 8.204, 23.852], [7.304, 4.703, 22.379], [6.64, 2.896, 18.261], [6.488, 10.039, 19.526], [10.367, 5.009, 17.55], [10.552, 4.493, 9.869], [8.443, 2.053, 14.36], [1.08, 3.039, 11.779], [6.176, 7.553, 11.351], [4.646, 1.859, 16.589], [10.154, 8.067, 19.93], [3.407, 10.01, 10.182], [5.175, 5.839, 14.729], [5.674, 3.919, 16.063], [8.33, 1.156, 17.142], [10.622, 0.835, 17.724], [4.856, 8.616, 19.475], [1.216, 6.382, 18.537], [4.674, 5.001, 19.684], [6.237, 10.739, 17.675], [3.174, 5.74, 16.932], [10.639, 9.306, 11.436], [4.69, 3.916, 11.325], [9.232, 4.181, 14.391], [7.271, 5.22, 20.137]]}, "run_times": ["melt and quench of 2 cells with the learned potential PET-MAD, 64 runs (164 atoms): 2,066 to 4,894 s each on 4 vCPUs (AMD EPYC, Intel Xeon).", "r²SCAN relaxation in VASP, 127 runs (164 atoms): 2,316 to 6,812 s each on 16 vCPUs (AMD EPYC, Intel Xeon).", "HSE06 single point in VASP, 4 runs (164 atoms): 1,960 to 2,099 s each on 16 vCPUs (AMD EPYC)."]}